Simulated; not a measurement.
{"formula": "Pt2RhIn", "space_group": "I4/mmm", "property": "electric field gradients and quadrupole couplings", "method": {"name": "r²SCAN", "program": "dft", "known_error": "These runs use the DFT code's usual PAW data, as the ground state did."}, "notes": ["The gradients are for atoms at rest. Vzz is the tensor's principal value of largest size. A coupling is the size of eQVzz/h, for the isotope's tabulated quadrupole moment Q (Stone, IAEA, INDC(NDS)-0833, 2021).", "Spin–orbit coupling is left out, which can move the gradients at and beside Pt and In. In our tests it moved some heavy elements' by next to nothing, and Bi's in Bi₂Se₃ by over half.", "We haven't compared a gradient at Pt with measurement, so the known error doesn't cover it.", "The gradients are those of the magnetic state, whose order, uneven filling of the orbitals or slight distortion can give a site a gradient or an asymmetry that the structure's symmetry forbids. Where it makes a site's atoms differ, the largest is given. An NQR line leaves out the hyperfine field of that order, which would split it.", "The remaining notes are on the crystal's structure and ground state.", "The magnetic orders were compared without spin–orbit coupling, which is strong on Rh, and can change which is lowest.", "r²SCAN can give a metal moments that are too large, or that the real one lacks, and can choose the wrong order."], "caution": "Some of these results are doubtful; see the notes after them.", "values": {"sites": {"Pt": {"Vzz_1e21_V_per_m2": 7.88, "asymmetry": 0.0, "Vzz_axis": "along c"}, "Rh": {"Vzz_1e21_V_per_m2": -1.15, "asymmetry": 0.0}, "In": {"Vzz_1e21_V_per_m2": 0.01}}}, "structure": {"cell": {"a": 4.017, "c": 7.916}, "sites": [["Pt", "4d", 0, 0.5, 0.25], ["Rh", "2a", 0, 0, 0], ["In", "2b", 0, 0, 0.5]], "relaxed_in": "r²SCAN", "starting_structure": "a calculated one from the Alexandria database"}, "ground_state": {"method": "r²SCAN", "program": "dft", "energy_above_hull_meV_per_atom": 71, "magnetic_order": "ferromagnetic"}, "notes_on_the_results": {"notes": ["By Löwdin's projections in the DFT code, Pt's d orbitals hold 9.03 electrons, and dxy + dx²−y² − (dxz + dyz)/2 − dz² is −0.02, with z along the axis of Vzz. These counts move charge from anions to cations, so they compare only between sites with like neighbours, and to about 0.03 electron. A positive imbalance makes Vzz more positive, but uneven p orbitals, which aren't counted, often outweigh it.", "The gradient at Pt is what is left of large parts that cancel.", "At Rh and In, a coarser mesh of k-points may change the gradient by up to a quarter, or by 0.04 × 10²¹ V/m² where it is small.", "At In the asymmetry comes out as 0.00, and 115In's coupling and highest NQR line as 0.176 and 0.029 MHz. Only Vzz is given as a value, and it shows only that the gradient is near zero, since in a metal so small a one may be mostly the k-mesh's noise."]}, "run_times": {"this_property": ["r²SCAN single point with electric field gradients (4 atoms, 16,000 k-points, spin-polarised): 67 s on 16 vCPUs (Intel Xeon).", "r²SCAN single point with electric field gradients on a coarser k-mesh as a check (4 atoms, 6,400 k-points, spin-polarised): 61 s on 4 vCPUs (Intel Xeon).", "r²SCAN single point (4 atoms, 3,456 k-points, spin-polarised): 92 s on 4 vCPUs (Intel Xeon).", "Together these used 28 vCPU-minutes."]}}